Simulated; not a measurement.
{"formula": "ScAl3", "space_group": "Pm-3m", "property": "the elastic constants, and the bulk, shear and Young's moduli", "method": {"name": "small strains, starting from the crystal as relaxed in LDA", "program": "our DFT code", "run_in": "LDA", "as_run": ["Our DFT code strained the relaxed crystal, in LDA."], "in_general": "The cell is strained slightly along each independent direction, its atoms are relaxed, and the elastic constants are read from the stresses, in the ground state's own method and magnetic order. The moduli are Hill's means for a dense polycrystal at 0 K. They say how a perfect crystal gives at first, and nothing of when it yields or breaks. Our DFT code, VASP or ABINIT gives the forces and stresses, and our own scripts fit the constants to them. Outside our DFT code they also relax the atoms, and they correct VASP's stress for its cutoff."}, "notes": ["Our DFT code strained the relaxed crystal, in LDA."], "values": {"bulk_modulus_in_GPa": 97, "shear_modulus_in_GPa": 79, "Young's_modulus_in_GPa": 186}, "structure": {"cell": {"a": 4.032}, "sites": [["Sc", "1a", 0, 0, 0], ["Al", "3c", 0, 0.5, 0.5]], "relaxed_in": "LDA", "starting_structure": "a calculated one from the Materials Project"}, "notes_on_the_results": {"notes": ["Elastic constants in GPa (atoms relaxed under strains of about 2%): C₁₁ = 200, C₁₂ = 45.1, C₄₄ = 80.1.", "A polycrystal, by Hill's mean: bulk modulus 96.7 GPa, shear modulus 79.0 GPa, Young's modulus 186 GPa, Poisson's ratio 0.18."]}, "run_times": {"this_calculation": ["Our DFT code, LDA relaxation in a fixed cell for the elastic constants, 2 runs (4 atoms, 18×18×18 k-mesh, 1 step): 3 to 4 s each on 16 vCPUs (AMD EPYC)."]}}